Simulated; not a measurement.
{"formula": "TiRuAs", "space_group": "Pnma", "property": "Bader charges", "method": {"name": "r²SCAN, with Bader's analysis of the density", "program": "our DFT code", "known_error": "In our tests on over 100 crystals, our DFT code's and VASP's mean charges of an element differed by 0.01 e in the median, and by about 0.3 e at most, in perchlorates, where our DFT code's match a calculation with all the electrons."}, "notes": ["A Bader charge is not an oxidation state: in a salt it's usually smaller, and in an alloy it also counts how the atoms share the space.", "Our own script averages the atoms' charges, and gives any maximum of the density on a bond between two like atoms of a non-metal or metalloid to those atoms.", "Electrons between the atoms, as in an electride, count as an atom's unless the density has a maximum there."], "caution": "The crystal's structure or ground state is in some doubt; see the notes after the results.", "structure": {"cell": {"a": 6.273, "b": 3.916, "c": 7.301}, "sites": [["Ti", "4c", 0.028, 0.25, 0.1846], ["Ru", "4c", 0.1532, 0.25, 0.5578], ["As", "4c", 0.2623, 0.25, 0.8762]], "relaxed_in": "r²SCAN", "starting_structure": "a calculated one from the Open Quantum Materials Database"}, "values": {"mean_charges_e": {"Ti": 1.43, "Ru": -0.63, "As": -0.79}, "mean_basin_volumes_Å3": {"Ti": 10.4, "Ru": 17.3, "As": 17.1}}, "ground_state": {"method": "r²SCAN", "program": "our DFT code", "energy_above_hull_meV_per_atom": 36, "magnetic_order": "none"}, "notes_on_the_results": {"notes": ["The remaining notes are on the crystal's structure and ground state.", "Another structure of this formula, one from the Materials Project in space group Ima2, lies 16 meV per atom below the crystal."]}, "run_times": {"this_property": ["Our DFT code, r²SCAN single point with Bader charges (12 atoms, 480 k-points): 42 s on 4 vCPUs (Intel Xeon)."]}}